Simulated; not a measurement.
{"formula": "Ca2Pd6Te", "space_group": "C2/m", "property": "orbital make-up of the electronic states", "method": {"name": "r²SCAN, with Löwdin's projections of the states", "program": "our DFT code", "known_error": "In our tests on 61 crystals, our DFT code and VASP agreed within 0.05 eV on a centre and 1 point on a share nine times in ten, but another choice of orbitals often changes a share by 10 to 60% of itself, and typically moves a centre by 0.1 eV, or by 0.3 for an early metal's d and 0.7 for a metal's p."}, "notes": ["Our DFT code projects the states on free atoms' orbitals, made orthogonal by Löwdin's method, and our own script averages over energy, so counts and shares are approximate.", "A shell's centre is the mean energy of the middle 80% of its filled states, over all its element's atoms, and its marks are the means around their 10% and 90% points. Its count includes its share of the bonds, so a formally empty shell has one too.", "Energies are from the Fermi level, and states are counted down to −12 eV, or −17 for Te 5s and Te 5p. A shell may have gaps between its marks, so its centre is a mean and needn't be a level. Weight in a distant band can pull a mark far out, and the centre too.", "Densities of states are of both spins, and are converged to about 5%, except beside narrow peaks and in dips. Those at the Fermi level are averaged over about 0.1 eV, so beside a steep edge they take in its tail.", "The rest of the states lies in shells that aren't named, such as most elements' outer s, or in no orbital, as between the atoms. Most metals' empty p shells aren't projected on, so their neighbours' counts and shares take in part of that weight.", "The empty d shell of Ca is projected on for the shares, and not for the counts.", "The d shell of Ca is wide enough to take in part of the neighbours' states, so its weight at the Fermi level can be too high.", "These states are calculated without spin–orbit coupling, which would split Te 5p."], "structure": {"cell": {"a": 9.947, "b": 5.675, "c": 6.311, "beta": 104.08}, "sites": [["Ca", "4i", 0.3614, 0, 0.1678], ["Pd", "4i", 0.1191, 0, 0.6796], ["Pd", "8j", 0.1422, 0.2593, 0.321], ["Te", "2a", 0, 0, 0]], "relaxed_in": "r²SCAN", "starting_structure": "a calculated one from the Alexandria database"}, "values": {"filled_shells": {"Pd 4d": {"electrons_per_atom": 9.4, "centre_eV": -2.72, "lower_mark_eV": -4.3, "upper_mark_eV": -1.2}, "Te 5s": {"electrons_per_atom": 1.7, "centre_eV": -12.89, "lower_mark_eV": -13.2, "upper_mark_eV": -5.9}, "Te 5p": {"electrons_per_atom": 4.2, "centre_eV": -5.07, "lower_mark_eV": -6.5, "upper_mark_eV": -1.0}}, "states_at_the_fermi_level_per_eV_per_atom": 0.53, "mean_states_per_eV_per_atom_in_ranges_from_the_fermi_level": {"−1.5 to 0 eV": 0.84, "−0.3 to 0 eV": 0.56, "0 to 0.3 eV": 0.65, "0 to 1.5 eV": 0.32}, "shares_at_the_fermi_level_percent": {"Pd 4d": 53, "Te 5p": 16, "Ca 3d": 8, "Te 5s": 1, "the rest": 22}, "states_at_the_fermi_level_per_eV_per_atom_of_its_element": {"Ca 3d": 0.2, "Pd 4d": 0.43, "Te 5s": 0.06, "Te 5p": 0.74}}, "ground_state": {"method": "r²SCAN", "program": "our DFT code", "energy_above_hull_meV_per_atom": 79, "magnetic_order": "none"}, "notes_on_the_results": {"notes": ["Within 1.5 eV of the Fermi level the density of states, per eV and atom and averaged over about 0.1 eV, is highest (1.58) at the lower end of that range. Within 1.5 eV of the Fermi level it is lowest (0.10) at +0.55 eV."]}, "run_times": {"this_property": ["Our DFT code, r²SCAN single point with density of states, 2 runs (9 atoms, 384 k-points, 2,156-point k-mesh for the density of states): 45 to 63 s each on 16 vCPUs (AMD EPYC).", "Of these, the runs added for the analysis of the shells (methods run: r²SCAN) used 12 vCPU-minutes.", "Of these, the runs added for the analysis of the Fermi level (methods run: r²SCAN) used 17 vCPU-minutes.", "A calculation may also rest on runs that weren't added for it."]}}